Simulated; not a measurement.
{"formula": "HfIr5Al4", "space_group": "P4/mmm", "property": "relaxed structure and formation energy", "method": {"name": "r²SCAN", "program": "our DFT code", "known_error": "On alloys and other crystals with few anions or none in our tests, it missed measured formation enthalpies by 0.05 eV per atom and volumes by 1.5% on average. Its competing phases and elements may have used any of our builds. Put on one zero, their energies agreed within 0.13 meV per atom in nine of ten, but about one magnetic run in fifty ended in another state."}, "notes": ["A learned potential took the relaxation's first steps, and DFT finished it. No distortion of lower symmetry was looked for, except any that an order of spins or orbitals brings, so the crystal may be unstable against one.", "The values with spin–orbit coupling rest on a further run, with no atom moved. All the others leave it out. In our tests on six compounds, our DFT code and VASP differed by 0.01 eV per atom on average in the coupling's effect on the formation energy.", "The hull is built from a list of measured and predicted phases of these elements, in the same method. Most of those were relaxed by a learned potential and then loosely by DFT, which in a few left the potential's cell as it was.", "In our tests the cohesive energies of 22 transition metals missed by 0.4 eV per atom on average, and a compound carries its elements' errors in proportion.", "The states at the Fermi level are averaged over about 0.1 eV.", "A label such as Ir1 counts that element's sites, in the structure's order.", "The formation energy is relative to hcp Hf, fcc Ir and fcc Al.", "Our list of phases has no other structure of this formula, so none was compared."], "values": {"formation_energy_eV_per_atom": -1.054, "energy_above_hull_meV_per_atom": 0, "cohesive_energy_eV_per_atom": 6.69, "band_gap_eV": 0.0, "states_at_fermi_level_per_eV_per_atom": 0.16, "unenhanced_sommerfeld_coefficient_mJ_per_K2_per_mol_of_atoms": 0.37, "density_g_per_cm3": 14.63, "volume_Å3_per_atom": 14.16, "magnetic_order": "none", "formation_energy_with_spin_orbit_eV_per_atom": -1.032, "band_gap_with_spin_orbit_eV": 0.0, "states_at_fermi_level_with_spin_orbit_per_eV_per_atom": 0.16, "dimensions_of_bonding": 3, "is_polar": false, "nearest_neighbours_Å": {"Ir–Al": 2.57, "Hf–Ir": 2.85}, "neighbours": {"Hf": "8 Ir at 2.85 Å and 4 Hf at 2.97 Å [cuboctahedron]", "Ir1": "8 Al at 2.60 Å and 6 Ir (4 at 2.97 and 2 at 3.00 Å)", "Ir2": "4 Al at 2.58 Å, 4 Hf at 2.85 Å and 5 Ir (4 at 2.97 and 1 at 3.07 Å)", "Ir3": "8 Al (4 at 2.57 and 4 at 2.63 Å) and 6 Ir (4 at 2.97, 1 at 3.00 and 1 at 3.07 Å)", "Al1": "8 Ir (4 at 2.58 and 4 at 2.63 Å) and 5 Al (4 at 2.97 and 1 at 3.06 Å)", "Al2": "8 Ir (4 at 2.57 and 4 at 2.60 Å) and 6 Al (4 at 2.97, 1 at 3.04 and 1 at 3.06 Å)"}, "shortest_distances_of_other_pairs_Å": {"Hf–Al": 3.42}, "lowest_mixture_of_other_formulas": [{"formula": "IrAl", "space_group": "Pm-3m", "share_of_atoms": 0.6, "formation_energy_eV_per_atom": -1.037, "structure_is_from": "the Materials Project"}, {"formula": "Ir2HfAl", "space_group": "I4/mmm", "share_of_atoms": 0.4, "formation_energy_eV_per_atom": -1.067, "structure_is_from": "OQMD"}], "energy_above_that_mixture_meV_per_atom": -5}, "structure": {"cell": {"a": 2.974, "c": 16.007}, "sites": [["Hf", "1a", 0, 0, 0], ["Ir", "1d", 0.5, 0.5, 0.5], ["Ir", "2h", 0.5, 0.5, 0.1206], ["Ir", "2h", 0.5, 0.5, 0.3123], ["Al", "2g", 0, 0, 0.2137], ["Al", "2g", 0, 0, 0.405]], "relaxed_in": "r²SCAN", "before_relaxation": {"source": "a calculated one from the Alexandria database", "space_group": "P4/mmm", "cell": {"a": 2.985, "c": 16.222}, "sites": [["Hf", "1a", 0, 0, 0], ["Ir", "1d", 0.5, 0.5, 0.5], ["Ir", "2h", 0.5, 0.5, 0.1197], ["Ir", "2h", 0.5, 0.5, 0.3118], ["Al", "2g", 0, 0, 0.2127], ["Al", "2g", 0, 0, 0.4046]]}}, "notes_on_the_results": {"notes": ["The relaxed crystal is itself among the listed phases, one from Alexandria.", "No lower state came from starting with parallel or opposed spins."]}, "run_times": {"relaxation_and_ground_state": ["The learned potential PET-MAD, first guess at the structure, which DFT may not use (10 atoms): 10 s on 4 vCPUs (AMD EPYC).", "Our DFT code, r²SCAN single point, 6 runs (10 atoms): from 10 s (64 k-points, spin-polarised) to 18 s (676 k-points) on 4 vCPUs (AMD EPYC), summing to 83 s.", "Our DFT code, r²SCAN single point, 4 runs (20 atoms, 144 k-points, spin-polarised, light settings): 9 to 14 s each on 16 vCPUs (AMD EPYC), summing to 42 s.", "Our DFT code, r²SCAN relaxation (10 atoms, 324 k-points, 5 steps): 10 s on 16 vCPUs (AMD EPYC).", "Our DFT code, r²SCAN single point with band energies (10 atoms, 507 k-points, bands at 169 k-points): 11 s on 16 vCPUs (AMD EPYC).", "Our DFT code, r²SCAN single point with density of states (10 atoms, 162 k-points, 1,296-point k-mesh for the density of states): 22 s on 4 vCPUs (AMD EPYC).", "Our DFT code, r²SCAN+SOC single point with density of states (10 atoms, 162 k-points, 1,296-point k-mesh for the density of states): 24 s on 16 vCPUs (AMD EPYC).", "Together these used 31 vCPU-minutes."]}}